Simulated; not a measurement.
{"formula": "NaNiIO6", "space_group": "P312", "property": "band gap under pressure", "method": {"name": "r²SCAN, from cells of slightly less and more volume with the shape and atoms relaxed, at 0 K", "program": "dft", "known_error": "In our tests of r²SCAN on nine mostly stiff crystals without moments, the gap's dE/d ln V was on average 1.0 eV from the measured one and its dE/dP 7 meV per GPa, though a soft crystal's error per GPa can be many times that."}, "notes": ["The slopes leave out spin–orbit coupling, which can change them.", "The remaining notes are on the crystal's structure and ground state.", "The gap in r²SCAN is typically 20 to 30% too narrow, by our tests."], "caution": "Some of these results are doubtful; see the notes after them.", "values": {"gap_slope_with_pressure_meV_per_GPa": 5.2, "gap_slope_with_log_volume_eV": -0.27, "least_direct_gap_slope_with_log_volume_eV": -0.72, "hydrostatic_bulk_modulus_GPa": 51.3}, "structure": {"cell": {"a": 4.935, "c": 5.189}, "sites": [["Na", "1a", 0, 0, 0], ["Ni", "1d", "1/3", "2/3", 0.5], ["I", "1f", "2/3", "1/3", 0.5], ["O", "6l", 0.003, 0.3737, 0.7019]], "relaxed_in": "r²SCAN", "starting_structure": "a calculated one from the Materials Project"}, "ground_state": {"method": "r²SCAN", "program": "dft", "energy_above_hull_meV_per_atom": 0, "band_gap_eV": 1.75, "band_gap_with_spin_orbit_eV": 1.72, "magnetic_order": "none"}, "notes_on_the_results": {"notes": ["With 2% less and more volume (steps of 0.02 in ln V), and the shape and atoms relaxed, the pressure changes by +1.09 and −0.96 GPa, which is a bulk modulus of 51.3 GPa. Each 1% of volume changes a by 0.10% and c by 0.80%.", "The r²SCAN gap changes by +5 meV when squeezed and by −6 meV when stretched, so dE/d ln V is −0.27 eV and dE/dP is 5.2 meV per GPa.", "The least direct gap changes by +14 meV when squeezed and by −14 meV when stretched, so its dE/d ln V is −0.72 eV and its dE/dP is 14.0 meV per GPa.", "A slope of under 1 eV in the volume is within the method's error, so even its sign is unsure."]}, "run_times": {"this_property": ["r²SCAN relaxation in a fixed cell, 5 runs (9 atoms, 448 k-points): from 8 s to 11 s (both of those: 2 steps) on 16 vCPUs (AMD EPYC), summing to 47 s.", "r²SCAN single point with band energies, 3 runs (9 atoms, 96 k-points, bands at 39 k-points): 9 to 11 s each on 4 vCPUs (AMD EPYC), summing to 30 s.", "Together these used 15 vCPU-minutes."]}}